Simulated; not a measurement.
{"formula": "C16H21BrO", "space_group": "P2_1", "property": "spin–orbit splittings at the band edges", "method": {"name": "r²SCAN with spin–orbit coupling", "program": "dft", "known_error": "In our tests on 11 semiconductors with no atom heavier than tellurium, r²SCAN's split-off energies were typically 5% under the measured ones (in Carrier and Wei, arXiv:cond-mat/0403409), while its gaps are usually too narrow, and its spin splittings have had only one test against measurement (Sakano et al., arXiv:1205.3005)."}, "notes": ["The bands, and so the gap, were made self-consistent with spin–orbit coupling, with no atom moved.", "Coordinates of k are in the reciprocal axes of the conventional cell.", "The remaining notes are on the crystal's structure and ground state.", "In a crystal of molecules, the gap in r²SCAN+rVV10 was typically 35 to 45% narrower than by G₀W₀ in our tests."], "structure": {"cell": {"a": 9.983, "b": 7.003, "c": 10.04, "beta": 93.98}, "sites": [["C", "2a", 0.0127, -0.0079, 0.0014], ["C", "2a", 0.0478, 0.9896, 0.1376], ["C", "2a", 0.0471, 0.4894, 0.7673], ["C", "2a", 0.1135, 0.9931, 0.8982], ["C", "2a", 0.1244, 0.4959, 0.0364], ["C", "2a", 0.1742, 0.6379, 0.4803], ["C", "2a", 0.1839, 0.4962, 0.8046], ["C", "2a", 0.1905, 0.2706, 0.5182], ["C", "2a", 0.2209, 0.5, 0.9429], ["C", "2a", 0.2346, 0.4702, 0.5571], ["C", "2a", 0.29, 0.4975, 0.7027], ["C", "2a", 0.3291, 0.3371, 0.4911], ["C", "2a", 0.3691, 0.686, 0.7124], ["C", "2a", 0.389, 0.3273, 0.7265], ["C", "2a", 0.3957, 0.4933, 0.1171], ["C", "2a", 0.4429, 0.2829, 0.5908], ["H", "2a", 0.0138, 0.4816, 0.6626], ["H", "2a", 0.0639, 0.984, 0.7981], ["H", "2a", 0.0939, 0.7064, 0.5315], ["H", "2a", 0.1314, 0.5926, 0.3821], ["H", "2a", 0.1198, 0.2578, 0.4318], ["H", "2a", 0.1547, 0.4973, 0.142], ["H", "2a", 0.1726, 0.1245, 0.9052], ["H", "2a", 0.1831, 0.8735, 0.9123], ["H", "2a", 0.1782, 0.1641, 0.595], ["H", "2a", 0.2492, 0.7471, 0.4637], ["H", "2a", 0.3037, 0.809, 0.6913], ["H", "2a", 0.3349, 0.204, 0.7625], ["H", "2a", 0.3494, 0.3608, 0.3877], ["H", "2a", 0.3628, 0.3577, 0.1578], ["H", "2a", 0.357, 0.6123, 0.1736], ["H", "2a", 0.4176, 0.7021, 0.812], ["H", "2a", 0.4461, 0.6864, 0.6402], ["H", "2a", 0.4743, 0.1335, 0.5836], ["H", "2a", 0.4679, 0.3611, 0.8031], ["H", "2a", 0.4689, 0.8709, 0.4254], ["H", "2a", 0.5047, 0.4992, 0.1224], ["O", "2a", 0.3544, 0.5073, 0.9791], ["Br", "2a", 0.2338, 0.988, 0.1982]], "relaxed_in": "r²SCAN+rVV10", "starting_structure": "a measured one from the Crystallography Open Database"}, "values": {"r²SCAN_gap_without_the_coupling_eV": 3.8, "r²SCAN_gap_with_the_coupling_eV": 3.8, "valence_top_at": "zone-boundary point k = (0, 0, 0.5)", "conduction_bottom_at": "zone-boundary point k = (0.5, 0, −0.5)", "valence_spin_splitting_meV": 0, "valence_spin_splitting_coefficient_α_eV_Å": "under 0.05", "conduction_spin_splitting_meV": 0, "conduction_spin_splitting_coefficient_α_eV_Å": "under 0.05"}, "ground_state": {"method": "r²SCAN+rVV10", "program": "dft", "energy_above_hull_meV_per_atom": 150, "magnetic_order": "none"}, "notes_on_the_results": {"notes": ["Without the coupling, neither edge is a threefold level that lies clear of the other bands, so no split-off energy is given.", "Spins at the valence edge: the band's two branches lie within 1 meV of each other. Near the zone-boundary point k = (0, 0, 0.5) they have no splitting that is linear in k, or one with a coefficient under 0.05 eV Å. The fit gives about 0.008, which is too small to be resolved here.", "Spins at the conduction edge: the band's two branches lie within 1 meV of each other. Near the zone-boundary point k = (0.5, 0, −0.5) they have no splitting that is linear in k, or one with a coefficient under 0.05 eV Å."]}, "run_times": {"this_property": ["r²SCAN single point, 2 runs (78 atoms): 21 s (18 k-points) and 52 s (54 k-points) on 16 vCPUs (Intel Xeon).", "r²SCAN single point with band energies, 3 runs (78 atoms, 18 k-points): from 40 s (bands at 9 k-points) to 74 s (bands at 60 k-points) on 16 vCPUs (Intel Xeon), summing to 3.0 min.", "r²SCAN+SOC single point with band energies (78 atoms, 18 k-points, with a search for the band edges over many further k-points): 4.1 min on 16 vCPUs (Intel Xeon).", "Together these used 2.2 vCPU-hours."]}}